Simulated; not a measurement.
{"formula": "BAs", "space_group": "F-43m", "property": "the elastic constants, and the bulk, shear and Young's moduli", "method": {"name": "small strains, starting from the crystal as relaxed in LDA", "program": "our DFT code", "run_in": "LDA", "as_run": ["Our DFT code strained the relaxed crystal, in LDA."], "in_general": "The cell is strained slightly along each independent direction, its atoms are relaxed, and the elastic constants are read from the stresses, in the ground state's own method and magnetic order. The moduli are Hill's means for a dense polycrystal at 0 K. They say how a perfect crystal gives at first, and nothing of when it yields or breaks. Our DFT code, VASP or ABINIT gives the forces and stresses, and our own scripts fit the constants to them. Outside our DFT code they also relax the atoms, and they correct VASP's stress for its cutoff."}, "notes": ["Our DFT code strained the relaxed crystal, in LDA."], "values": {"bulk_modulus_in_GPa": 147, "shear_modulus_in_GPa": 134, "Young's_modulus_in_GPa": 309}, "structure": {"cell": {"a": 4.732}, "sites": [["B", "4a", 0, 0, 0], ["As", "4c", 0.25, 0.25, 0.25]], "relaxed_in": "LDA", "starting_structure": "a measured one from the Crystallography Open Database"}, "notes_on_the_results": {"notes": ["Elastic constants in GPa (atoms relaxed under strains of about 1%): C₁₁ = 290, C₁₂ = 75.9, C₄₄ = 156.", "A polycrystal, by Hill's mean: bulk modulus 147 GPa, shear modulus 134 GPa, Young's modulus 309 GPa, Poisson's ratio 0.15."]}, "run_times": {"this_calculation": ["Our DFT code, LDA relaxation in a fixed cell for the elastic constants, 2 runs (2 atoms, 9×9×9 k-mesh, 3 steps): 8 s each on 4 vCPUs (Intel Xeon)."]}}